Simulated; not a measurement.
{"formula": "CaAgAs", "space_group": "P-62m", "property": "electric field gradients and quadrupole couplings", "method": {"name": "r²SCAN", "program": "dft", "known_error": "These runs use's own PAW data, which differ from the ground state's."}, "notes": ["The gradients are for atoms at rest. Vzz is the tensor's principal value of largest size. A coupling is the size of eQVzz/h, for the isotope's tabulated quadrupole moment Q (Stone, IAEA, INDC(NDS)-0833, 2021). A site's number counts its element's sites in the structure's order."], "caution": "Some of these results are doubtful; see the notes after them.", "structure": {"cell": {"a": 7.204, "c": 4.28}, "sites": [["Ca", "3f", 0.4129, 0, 0], ["Ag", "3g", 0.7498, 0, 0.5], ["As", "1a", 0, 0, 0], ["As", "2d", "1/3", "2/3", 0.5]], "relaxed_in": "r²SCAN", "starting_structure": "a measured one from the Crystallography Open Database"}, "values": {"sites": {"Ca": {"Vzz_1e21_V_per_m2": 0.98, "asymmetry": 0.16, "isotope": "43Ca", "quadrupole_coupling_size_MHz": 0.969, "highest_NQR_line_MHz": 0.207}, "Ag": {"Vzz_1e21_V_per_m2": 2.86, "asymmetry": 0.21}, "As1": {"Vzz_1e21_V_per_m2": 9.98, "asymmetry": 0.0, "Vzz_axis": "along c", "isotope": "75As", "quadrupole_coupling_size_MHz": 75.0, "highest_NQR_line_MHz": 37.5}, "As2": {"Vzz_1e21_V_per_m2": -12.4, "asymmetry": 0.0, "Vzz_axis": "along c", "isotope": "75As", "quadrupole_coupling_size_MHz": 93.0, "highest_NQR_line_MHz": 46.5}}}, "ground_state": {"method": "r²SCAN", "program": "dft", "energy_above_hull_meV_per_atom": 0, "magnetic_order": "none"}, "notes_on_the_results": {"notes": ["By Löwdin's projections in the DFT code, As1's p orbital along the axis of Vzz holds 1.37 electrons, and the two across it 1.45 each on average; As2's p orbital along the axis of Vzz holds 1.50 electrons, and the two across it 1.38 each on average. These counts move charge from anions to cations, so they compare only between sites with like neighbours, and to about 0.03 electron. In our tests an imbalance of under 0.2 electron followed the gradient poorly.", "At Ca and Ag, a coarser mesh of k-points may change the gradient by up to a quarter, or by 0.04 × 10²¹ V/m² where it is small.", "The remaining notes are on the crystal's structure and ground state.", "The ground state's bands, in r²SCAN, touch or overlap only slightly, and that functional can close a real gap."]}, "run_times": {"this_property": ["r²SCAN single point with electric field gradients (9 atoms, 2,736 k-points): 2.0 min on 4 vCPUs (Intel Xeon).", "r²SCAN single point with electric field gradients on a coarser k-mesh as a check (9 atoms, 1,215 k-points): 1.8 min on 4 vCPUs (Intel Xeon).", "r²SCAN single point (9 atoms, 225 k-points): 24 s on 4 vCPUs (AMD EPYC).", "Together these used 16 vCPU-minutes."]}}